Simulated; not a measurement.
{"formula": "Cs2TlRhF6", "space_group": "Fm-3m", "property": "effective masses", "method": {"name": "r²SCAN without spin–orbit coupling or phonons, as the bare bands' conductivity masses, averaged over each edge's carriers at 300 K", "program": "The DFT code and BoltzTraP2 26.3.1"}, "notes": ["The distance to the next band is the least at one k-point, among the states within 0.1 eV of the edge.", "Spin–orbit coupling on its heavy atoms can change the masses markedly.", "Spin–orbit coupling splits a degenerate valence top, and in our tests on nine cubic crystals made the holes' density-of-states mass 1.8 times lighter.", "Values are capped at 50 mₑ. A heavier mass is only rough, and the interpolation's noise can make it far too light.", "Coordinates of k are in the reciprocal axes of the conventional cell.", "The remaining notes are on the crystal's structure and ground state.", "In our tests on compounds of Rh, Ir, Pd, Pt or Au with oxygen or a halogen, the gap in r²SCAN was typically 30 to 50% narrower than HSE06's, which may itself be too wide.", "With spin–orbit coupling a gap in r²SCAN is usually too narrow, so it needn't be nearer the real one than the gap without."], "caution": "Some of these results are doubtful; see the notes after them.", "structure": {"cell": {"a": 9.228}, "sites": [["Cs", "8c", 0.25, 0.25, 0.25], ["Tl", "4a", 0, 0, 0], ["Rh", "4b", 0.5, 0.5, 0.5], ["F", "24e", 0.2841, 0, 0]], "relaxed_in": "r²SCAN", "starting_structure": "a calculated one from the Materials Project"}, "values": {"electron_mass_mₑ": 1.3, "electron_density_of_states_mass_mₑ": 11, "effective_density_of_conduction_states_at_300_K_per_cm3": 8.9e+20, "conduction_bottom_at": "near k = (0.48, 0.48, 0)", "distance_to_the_next_conduction_band_eV": 0.0, "hole_mass_mₑ": "over 50", "hole_density_of_states_mass_mₑ": 49, "effective_density_of_valence_states_at_300_K_per_cm3": 8.6e+21, "valence_top_at": "X", "distance_to_the_next_valence_band_eV": 0.0}, "ground_state": {"method": "r²SCAN", "program": "dft", "energy_above_hull_meV_per_atom": 0, "magnetic_order": "none"}, "notes_on_the_results": {"notes": ["Holes, whose edge lies at X: 52 mₑ in all directions. Their density-of-states mass, with all bands and valleys, is 49.0 mₑ. Two bands meet at the edge, to within 5 meV."], "on_the_method": {"known_error": "We have no test on bands as narrow as its holes', whose masses depend strongly on the functional, and whose real carriers often hop as small polarons."}}, "run_times": {"this_property": ["r²SCAN single point with band energies, 3 runs (10 atoms, 4×4×4 k-mesh): from 4 s (bands at 1 k-point) to 12 s (bands at 70 k-points) on 4 vCPUs, summing to 22 s.", "r²SCAN single point with band energies, 4 runs (10 atoms, 4×4×4 k-mesh): from 6 s (bands at 124 k-points) to 21 s (bands at 320 k-points) on 16 vCPUs, summing to 45 s.", "BoltzTraP2, band interpolation and Boltzmann transport (10 atoms, 5 bands, 428 irreducible k-points): 13 s on 4 vCPUs (Intel Xeon).", "Together these used 14 vCPU-minutes."]}}